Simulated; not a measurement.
{"formula": "BaSi6ON8", "space_group": "Imm2", "property": "Seebeck coefficient against doping and temperature", "of": {"carriers": "electrons"}, "method": {"name": "Boltzmann equation at a constant relaxation time, on HSE06's bands with spin–orbit coupling, as our own script fitted them to its levels and r²SCAN's", "program": "The DFT code and BoltzTraP2 26.3.1"}, "notes": ["BoltzTraP2 interpolated the bands from 207 k-points that symmetry leaves distinct, and misses further points near the edges by about 1 meV.", "Each mass is that of one parabolic band with as many electrons and the same conductivity or Seebeck coefficient.", "The values without an axis are for grains of all orientations side by side.", "While one sign of carrier conducts, the coefficient depends on how the relaxation time changes with energy, and not on its length. The second set of values has scattering in proportion to the density of states, which in doped crystals missed measurements by more, nearly always falling short, and sometimes had the wrong sign.", "The highest power factor is sought among the dopings of 10¹⁷ to 10²¹ per cm³ that give the coefficient the carriers' own sign, and leave the Fermi level within 0.5 eV of the gap.", "Doping only moves the Fermi level in the static crystal's bands, which is crude at 10²¹ per cm³. Phonon drag and polarons are left out, and whether the crystal can be so doped or so heated isn't calculated.", "The remaining notes are on the crystal's structure and ground state.", "The gap in r²SCAN is typically 20 to 30% too narrow, by our tests."], "caution": "Some of these results are doubtful; see the notes after them.", "values": {"net_doping_per_cm3": [1e+18, 1e+19, 1e+20, 1e+21], "seebeck_coefficient_microvolt_per_K": {"300 K": [-591, -394, -215, -95], "600 K": [-713, -515, -321, -145], "900 K": [-760, -562, -364, -172]}, "seebeck_coefficient_with_scattering_by_density_of_states_microvolt_per_K": {"300 K": [-503, -306, -124, -46], "600 K": [-623, -426, -235, -101], "900 K": [-698, -500, -306, -141]}, "seebeck_coefficient_by_axis_microvolt_per_K": {"a": {"300 K": [-582, -386, -209, -110], "600 K": [-726, -528, -336, -166], "900 K": [-778, -580, -383, -192]}, "b": {"300 K": [-582, -386, -204, -88], "600 K": [-702, -504, -310, -138], "900 K": [-751, -553, -356, -166]}, "c": {"300 K": [-607, -411, -231, -92], "600 K": [-717, -518, -323, -138], "900 K": [-756, -558, -360, -165]}}, "conductivity_over_relaxation_time_1e18_per_ohm_m_s": {"300 K": [0.028, 0.28, 2.7, 21], "600 K": [0.022, 0.22, 2.2, 19], "900 K": [0.019, 0.19, 1.9, 17]}, "conductivity_over_relaxation_time_by_axis_1e18_per_ohm_m_s": {"a": {"300 K": [0.02, 0.2, 1.9, 14], "600 K": [0.016, 0.16, 1.6, 15], "900 K": [0.015, 0.15, 1.5, 14]}, "b": {"300 K": [0.036, 0.36, 3.4, 23], "600 K": [0.026, 0.26, 2.5, 21], "900 K": [0.021, 0.21, 2.1, 18]}, "c": {"300 K": [0.029, 0.29, 2.8, 25], "600 K": [0.024, 0.24, 2.4, 21], "900 K": [0.021, 0.21, 2.1, 19]}}, "fermi_level_above_the_conduction_band_bottom_eV": {"300 K": [-0.11, -0.05, 0.02, 0.12], "600 K": [-0.29, -0.17, -0.05, 0.1], "900 K": [-0.5, -0.32, -0.14, 0.07]}, "conductivity_mass_in_electron_masses": {"300 K": [0.99, 0.99, 1.0, 1.4], "600 K": [1.3, 1.3, 1.3, 1.5], "900 K": [1.5, 1.5, 1.5, 1.7]}, "seebeck_mass_in_electron_masses": {"300 K": [2.1, 2.1, 2.4, 3.4], "600 K": [2.7, 2.7, 2.8, 2.9], "900 K": [2.6, 2.6, 2.6, 2.5]}, "highest_power_factor_over_relaxation_time_1e10_W_per_m_K2_s": {"300 K": 19, "600 K": 40, "900 K": 51}, "doping_at_that_power_factor_per_cm3": {"300 K": 7e+20, "600 K": 8e+20, "900 K": 9e+20}, "seebeck_coefficient_at_that_power_factor_microvolt_per_K": {"300 K": -111, "600 K": -162, "900 K": -179}, "gap_of_these_bands_eV": 5.62}, "structure": {"cell": {"a": 8.12, "b": 9.717, "c": 4.841}, "sites": [["Ba", "2a", 0, 0, 0], ["Si", "4d", 0, 0.339, 0.4615], ["Si", "8e", 0.1959, 0.3406, 0.9653], ["O", "2b", 0, 0.5, 0.379], ["N", "4c", 0.2282, 0, 0.4356], ["N", "4d", 0, 0.3121, 0.8111], ["N", "8e", 0.1747, 0.2776, 0.3037]], "relaxed_in": "r²SCAN", "starting_structure": "a calculated one from the Materials Project"}, "ground_state": {"method": "r²SCAN", "program": "dft", "energy_above_hull_meV_per_atom": 0, "magnetic_order": "none"}, "notes_on_the_results": {"notes": ["The bands are r²SCAN's, corrected by a fit to HSE06's own levels at 46 k-points. Near the edges the fit misses a point that is left out of it by about 3 meV, on average.", "The bands have a gap of 5.62 eV, against a gap of 4.80 eV in r²SCAN with spin–orbit coupling.", "Within 0.3 eV of their bottom, the conduction bands have minima at the zone-boundary point k = (0.5, 0, 0.5) (2 valleys), at a point near k = (0, 0.48, 0) (2 valleys, with one spin, 0.08 eV higher), at a point near k = (0, 0.48, 0) (2 valleys, with one spin, 0.10 eV higher) and at Γ (one valley, with one spin, 0.22 eV higher). Here k is in the reciprocal axes of the conventional cell. Valleys with a barrier of under 15 meV between them count as one. Where the coupling parts the spins, a valley that is named for a point may lie beside it."], "on_the_method": {"known_error": "In our only tests with gaps over 1 eV in r²SCAN, on three oxides and TiCoSb, whose gaps reach 2.2 eV, it fell short of all 14 measured coefficients, typically by a third."}}, "run_times": {"this_property": ["r²SCAN+SOC single point with band energies, 5 runs (16 atoms, 45 k-points): from 14 s (bands at 25 k-points) to 39 s (bands at 88 k-points) on 16 vCPUs (AMD EPYC), summing to 2.0 min.", "Gaussian-process model of a hybrid's correction to the bands, 3 runs: 1 to 2 s each on 4 vCPUs (AMD EPYC), summing to 5 s.", "HSE06+SOC single point with band energies, 2 runs (16 atoms, 32 k-points, light settings): 3.5 min (bands at 15 k-points) and 5.0 min (bands at 19 k-points) on 16 vCPUs (AMD EPYC).", "BoltzTraP2, band interpolation and Boltzmann transport (16 atoms, 18 bands, 207 irreducible k-points): 6 s on 4 vCPUs (AMD EPYC).", "BoltzTraP2, band interpolation and search for valleys (16 atoms, 18 bands, 207 irreducible k-points): 3 s on 4 vCPUs (AMD EPYC).", "Together these used 2.8 vCPU-hours."]}}